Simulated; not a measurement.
{"formula": "KEuW2O8", "space_group": "C2/c", "property": "relaxed structure and formation energy", "method": {"name": "r²SCAN", "program": "dft", "known_error": "On oxides and halides in our tests, it missed measured formation enthalpies by 0.07 eV per atom and volumes by 1% on average. Its competing phases and elements may have used any of our builds. Put on one zero, their energies agreed within 0.13 meV per atom in nine of ten, but about one magnetic run in fifty ended in another state."}, "notes": ["The values with spin–orbit coupling rest on a further run, with no atom moved and the spins started along c. All the others leave it out.", "The hull is built from a list of measured and predicted phases of these elements, in the same method. Most of those were relaxed by a learned potential and then loosely by DFT, which in a few left the potential's cell as it was.", "In our tests the cohesive energies of 22 transition metals missed by 0.4 eV per atom on average, and a compound carries its elements' errors in proportion.", "A label such as O1 counts that element's sites, in the structure's order.", "The formation energy is relative to bcc K, distorted bcc Eu (antiferromagnetic in r²SCAN), bcc W and O₂ molecules.", "r²SCAN puts Eu's filled 4f levels too high, which narrows the gap of a compound of divalent Eu or closes it, and its volume can be 5% too small. It also binds trivalent Eu too weakly, by about 0.6 eV for each Eu atom beyond its usual error, in our test against measurement.", "Its gap is called direct or indirect in the zone of the magnetic cell, which is twice as large as the crystal's primitive cell and folds its bands.", "Beside the open 4f shell of trivalent Ce, Eu or Yb, the gap in r²SCAN usually opens at the 4f levels, and was 4 to 8 times too narrow in our tests on five oxides.", "r²SCAN can choose the wrong magnetic order, or give one to a crystal that really has none."], "caution": "Some of these results are doubtful; see the notes after them.", "structure": {"cell": {"a": 10.771, "b": 10.515, "c": 7.597, "beta": 130.9}, "sites": [["K", "4e", 0, 0.202, 0.25], ["Eu", "4e", 0, 0.7727, 0.25], ["W", "8f", 0.1952, 0.5007, 0.7352], ["O", "8f", 0.0235, 0.3933, 0.9725], ["O", "8f", 0.1289, 0.0805, 0.6877], ["O", "8f", 0.19, 0.4271, 0.4425], ["O", "8f", 0.2266, 0.1559, 0.131]], "relaxed_in": "r²SCAN", "before_relaxation": {"source": "a calculated one from the Materials Project", "space_group": "C2/c", "cell": {"a": 11.062, "b": 10.864, "c": 7.485, "beta": 130.29}, "sites": [["K", "4e", 0, 0.2065, 0.25], ["Eu", "4e", 0, 0.7741, 0.25], ["W", "8f", 0.1949, 0.495, 0.7151], ["O", "8f", 0.0198, 0.3918, 0.9721], ["O", "8f", 0.1331, 0.0873, 0.6833], ["O", "8f", 0.1867, 0.438, 0.4425], ["O", "8f", 0.2193, 0.154, 0.1322]]}}, "values": {"formation_energy_eV_per_atom": -2.619, "energy_above_hull_meV_per_atom": 0, "cohesive_energy_eV_per_atom": 6.09, "band_gap_eV": 0.65, "gap_is_direct": false, "least_direct_gap_eV": 0.66, "density_g_per_cm3": 7.01, "volume_Å3_per_atom": 13.55, "magnetic_order": "antiferromagnetic", "kind_of_order_is_decided_in_this_method": true, "net_moment_μB_per_formula_unit": 0.0, "formation_energy_with_spin_orbit_eV_per_atom": -2.616, "band_gap_with_spin_orbit_eV": 0.66, "dimensions_of_bonding": 3, "is_polar": false, "nearest_neighbours_Å": {"W–O": 1.78, "Eu–O": 2.32, "K–O": 2.83}, "neighbours": {"K": "12 O at 2.83 to 3.44 Å [2 more O at 3.86 Å]", "Eu": "8 O (6 at 2.32 to 2.38 and 2 at 2.74 Å)", "W": "6 O at 1.78 to 2.32 Å [WO₆ octahedron, uneven bonds, angles 72 to 104°]", "O1": "2 W at 1.95 and 2.11 Å (108° apart), 1 Eu at 2.33 Å and 1 K at 3.04 Å", "O2": "1 W at 1.78 Å, 1 Eu at 2.32 Å and 2 K at 2.93 and 3.44 Å", "O3": "2 W at 1.78 and 2.32 Å (135° apart) and 2 K at 2.83 and 2.87 Å", "O4": "1 W at 1.83 Å, 2 Eu at 2.38 and 2.74 Å and 1 K at 3.15 Å"}, "shortest_distances_of_other_pairs_Å": {"W–W": 3.28, "Eu–W": 3.61, "K–W": 3.71, "K–Eu": 3.81}, "lowest_mixture_of_other_formulas": [{"formula": "K2W4O13", "space_group": "P1", "share_of_atoms": 0.396, "formation_energy_eV_per_atom": -2.369, "structure_is_from": "the Materials Project"}, {"formula": "Eu2WO6", "space_group": "P2/c", "share_of_atoms": 0.375, "formation_energy_eV_per_atom": -2.924, "structure_is_by_analogy": true}, {"formula": "K2W2O7", "space_group": "P2_1/c", "share_of_atoms": 0.229, "formation_energy_eV_per_atom": -2.396, "structure_is_from": "the Materials Project"}], "energy_above_that_mixture_meV_per_atom": -36}, "measured": ["Measured: volume 13.38 Å³/atom (diffraction)."], "notes_on_the_results": {"notes": ["DFT reaches this structure both by itself and after a learned potential has taken the relaxation's first steps. No distortion of lower symmetry was looked for, except any that an order of spins or orbitals brings, so the crystal may be unstable against one.", "Through its 8 O, Eu shares edges with 2 Eu and 2 W, and corners with 6 W. Through its 6 O, W shares edges with 1 Eu and 1 W, and corners with 3 Eu and 2 W (W–O–W 135°). That count leaves out K.", "Another structure of this formula, one built by analogy with a form of KSmW₂O₈, in space group C2/m, lies 2 meV per atom below the crystal, which counts as a tie, and has nearly the same volume.", "Its Eu has a moment of about 6 μB, which marks it as trivalent, or nearly so. The real trivalent ion has no moment in its ground state, since its orbital moment, which is left out here, cancels its spin. r²SCAN also puts its one empty majority-spin 4f level at or just above the Fermi level, which closes any real gap or makes it far too narrow.", "In its magnetic order, a distortion strains the crystal by up to 0.7% and shifts atoms by up to 0.06 Å, which is averaged out in the structure that is given. Before that averaging, Eu has 8 O at 2.31 to 2.85 Å."]}, "run_times": {"relaxation_and_ground_state": ["The learned potential PET-OMat, first guess at the structure, which DFT may not use (24 atoms): 13 s on 4 vCPUs (AMD EPYC).", "r²SCAN single point, 2 runs (24 atoms, 3×3×3 k-mesh, spin-polarised): 27 to 29 s each on 4 vCPUs (AMD EPYC).", "r²SCAN single point, 14 runs (spin-polarised): from 14 s (24 atoms, 60 k-points, light settings) to 85 s (48 atoms, 32 k-points, light settings) on 16 vCPUs (AMD EPYC), summing to 11 min.", "r²SCAN relaxation, 5 runs (spin-polarised): from 24 s (24 atoms, 3×3×3 k-mesh, 7 steps) to 2.7 min (48 atoms, 32 k-points, 8 steps) on 16 vCPUs (AMD EPYC), summing to 5.5 min.", "r²SCAN single point with band energies, 3 runs (48 atoms, spin-polarised): from 50 s (24 k-points, bands at 14 k-points) to 3.5 min (64 k-points, bands at 146 k-points) on 16 vCPUs (AMD EPYC), summing to 5.8 min.", "r²SCAN+SOC single point with band energies (48 atoms, 24 k-points, bands at 14 k-points): 24 min on 16 vCPUs (AMD EPYC).", "Together these used 12 vCPU-hours."]}}